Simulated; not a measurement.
{"formula": "SrCaCuGeSi2", "space_group": "Fmmm", "property": "relaxed structure and formation energy", "method": {"name": "r²SCAN", "program": "dft", "known_error": "On alloys and other crystals with few anions or none in our tests, it missed measured formation enthalpies by 0.05 eV per atom and volumes by 1.5% on average. Its competing phases and elements may have used any of our builds. Put on one zero, their energies agreed within 0.13 meV per atom in nine of ten, but about one magnetic run in fifty ended in another state."}, "notes": ["A learned potential took the relaxation's first steps, and DFT finished it. No distortion of lower symmetry was looked for, except any that an order of spins or orbitals brings, so the crystal may be unstable against one.", "The hull is built from a list of measured and predicted phases of these elements, in the same method. Most of those were relaxed by a learned potential and then loosely by DFT, which in a few left the potential's cell as it was.", "In our tests the cohesive energies of 22 transition metals missed by 0.4 eV per atom on average, and a compound carries its elements' errors in proportion.", "The states at the Fermi level are averaged over about 0.1 eV.", "Our list of phases has no other structure of this formula, so none was compared."], "values": {"formation_energy_eV_per_atom": -0.567, "energy_above_hull_meV_per_atom": 14, "cohesive_energy_eV_per_atom": 4.07, "band_gap_eV": 0.0, "states_at_fermi_level_per_eV_per_atom": 0.13, "unenhanced_sommerfeld_coefficient_mJ_per_K2_per_mol_of_atoms": 0.3, "density_g_per_cm3": 4.05, "volume_Å3_per_atom": 21.85, "magnetic_order": "none", "dimensions_of_bonding": 3, "is_polar": false, "nearest_neighbours_Å": {"Cu–Si": 2.3, "Cu–Ge": 2.35, "Ca–Ge": 3.25, "Sr–Cu": 3.26}, "neighbours": {"Sr": "2 Cu at 3.26 Å, 2 Ge at 3.27 Å and 8 Si (4 at 3.27 and 4 at 3.28 Å)", "Ca": "4 Ge at 3.25 Å, 4 Si at 3.26 Å and 4 Cu at 3.29 Å", "Cu": "2 Si at 2.30 Å, 1 Ge at 2.35 Å, 2 Sr at 3.26 Å and 4 Ca at 3.29 Å", "Ge": "1 Cu at 2.35 Å, 2 Si at 2.43 Å, 4 Ca at 3.25 Å and 2 Sr at 3.27 Å", "Si": "1 Cu at 2.30 Å, 1 Si at 2.37 Å, 1 Ge at 2.43 Å, 2 Ca at 3.26 Å and 4 Sr (2 at 3.27 and 2 at 3.28 Å)"}, "lowest_mixture_of_other_formulas": [{"formula": "Ca2CuSi3", "space_group": "Fmmm", "share_of_atoms": 0.5, "formation_energy_eV_per_atom": -0.568, "structure_is_by_analogy": true}, {"formula": "Sr2CuGe3", "space_group": "Fmmm", "share_of_atoms": 0.333, "formation_energy_eV_per_atom": -0.617, "structure_is_from": "Alexandria"}, {"formula": "Sr2CuSi3", "space_group": "Fmmm", "share_of_atoms": 0.167, "formation_energy_eV_per_atom": -0.549, "structure_is_from": "OQMD"}], "energy_above_that_mixture_meV_per_atom": 14}, "structure": {"cell": {"a": 8.208, "b": 9.044, "c": 14.129}, "sites": [["Sr", "8h", 0, 0.245, 0], ["Ca", "8f", 0.25, 0.25, 0.25], ["Cu", "8i", 0, 0, 0.3366], ["Ge", "8i", 0, 0, 0.1706], ["Si", "16n", 0.2443, 0, 0.416]], "relaxed_in": "r²SCAN", "before_relaxation": {"source": "a calculated one from the Open Quantum Materials Database", "space_group": "Fmmm", "cell": {"a": 8.257, "b": 9.036, "c": 14.221}, "sites": [["Sr", "8h", 0, 0.244, 0], ["Ca", "8f", 0.25, 0.25, 0.25], ["Cu", "8i", 0, 0, 0.3354], ["Ge", "8i", 0, 0, 0.1692], ["Si", "16n", 0.2434, 0, 0.4163]]}}, "notes_on_the_results": {"notes": ["The formation energy is relative to fcc Sr (ferromagnetic in r²SCAN, unlike the real metal; the moments lower that metal by about 8 meV per Sr atom), fcc Ca, fcc Cu, diamond Ge and diamond Si.", "No moments survive from a start with parallel spins.", "Its electrons could fill whole bands, but these overlap the next by at least 1.15 eV."]}, "run_times": {"relaxation_and_ground_state": ["The learned potential PET-MAD, first guess at the structure, which DFT may not use (12 atoms): 15 s on 4 vCPUs (AMD EPYC).", "r²SCAN single point, 3 runs (12 atoms): from 12 s (147 k-points, light settings) to 24 s (147 k-points, spin-polarised, light settings) on 4 vCPUs (AMD EPYC), summing to 52 s.", "r²SCAN single point (12 atoms, 360 k-points): 10 s on 16 vCPUs (AMD EPYC).", "r²SCAN relaxation (12 atoms, 144 k-points, 6 steps): 12 s on 16 vCPUs (AMD EPYC).", "r²SCAN single point with band energies (12 atoms, 189 k-points, bands at 160 k-points): 13 s on 16 vCPUs (AMD EPYC).", "Together these used 14 vCPU-minutes."]}}